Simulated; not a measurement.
{"formula": "TiV2Si6", "space_group": "C222", "property": "Bader charges", "method": {"name": "r²SCAN, with Bader's analysis of the density", "program": "our DFT code", "known_error": "In our tests on over 100 crystals, our DFT code's and VASP's mean charges of an element differed by 0.01 e in the median, and by about 0.3 e at most, in perchlorates, where our DFT code's match a calculation with all the electrons."}, "notes": ["A Bader charge is not an oxidation state: in a salt it's usually smaller, and in an alloy it also counts how the atoms share the space.", "Our own script averages the atoms' charges, and gives any maximum of the density on a bond between two like atoms of a non-metal or metalloid to those atoms.", "Electrons between the atoms, as in an electride, count as an atom's unless the density has a maximum there."], "structure": {"cell": {"a": 4.602, "b": 7.939, "c": 6.386}, "sites": [["Ti", "2a", 0, 0, 0], ["V", "4k", 0.25, 0.25, 0.6677], ["Si", "4g", 0, 0.3405, 0], ["Si", "8l", 0.2438, 0.4163, 0.3371]], "relaxed_in": "r²SCAN", "starting_structure": "a calculated one, made by putting other elements into a structure from the Materials Project or the Crystallography Open Database and relaxing it with the learned potential PET-OMat"}, "values": {"mean_charges_e": {"Ti": 1.24, "V": 0.9, "Si": -0.51}, "mean_basin_volumes_Å3": {"Ti": 9.2, "V": 9.9, "Si": 14.6}}, "ground_state": {"method": "r²SCAN", "program": "our DFT code", "energy_above_hull_meV_per_atom": 13, "magnetic_order": "none"}, "run_times": {"this_property": ["Our DFT code, r²SCAN single point with Bader charges (9 atoms, 768 k-points): 37 s on 4 vCPUs (AMD EPYC)."]}}